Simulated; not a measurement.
{"formula": "Li8Mn2Pd2O11", "space_group": "P1", "property": "electric field gradients and quadrupole couplings", "method": {"name": "r²SCAN+U (U = 1.7 eV on Mn)", "program": "dft", "known_error": "In our tests on 74 crystals, none a known magnet or with a U, 83 quadrupole couplings lay typically 10% from the measured ones, but small ones can be far off, and in four salts with nearly degenerate d orbitals Fe's Mössbauer splittings were mostly 1.6 to 3 times too large."}, "notes": ["The gradients are for atoms at rest. Vzz is the tensor's principal value of largest size. A coupling is the size of eQVzz/h, for the isotope's tabulated quadrupole moment Q (Stone, IAEA, INDC(NDS)-0833, 2021). A site's number counts its element's sites in the structure's order.", "The gradients are those of the magnetic state, whose order, uneven filling of the orbitals or slight distortion can give a site a gradient or an asymmetry that the structure's symmetry forbids. Where it makes a site's atoms differ, the largest is given. An NQR line leaves out the hyperfine field of that order, which would split it.", "The remaining notes are on the crystal's structure and ground state.", "In our tests on oxides, the gap in r²SCAN with a U missed measured ones by 0.5 eV on average, and was about as often too wide as too narrow.", "r²SCAN+U can choose the wrong magnetic order, or give one to a crystal that really has none."], "caution": "Some of these results are doubtful; see the notes after them.", "structure": {"cell": {"a": 5.016, "b": 5.025, "c": 8.669, "alpha": 73.3, "beta": 83.72, "gamma": 80.74}, "sites": [["Li", "1a", 0, 0, 0], ["Li", "1a", 0.0043, 0.6663, 0.3467], ["Li", "1a", 0.0472, 0.3061, 0.6789], ["Li", "1a", 0.2575, 0.0739, 0.4259], ["Li", "1a", 0.4722, 0.5111, 0.4887], ["Li", "1a", 0.4962, 0.1219, 0.8588], ["Li", "1a", 0.5047, 0.8279, 0.1761], ["Li", "1a", 0.7704, 0.5928, 0.9361], ["Mn", "1a", 0.2627, 0.4092, 0.0913], ["Mn", "1a", 0.7522, 0.9382, 0.5941], ["Pd", "1a", 0.2858, 0.7308, 0.7551], ["Pd", "1a", 0.7582, 0.2438, 0.2598], ["O", "1a", 0.0968, 0.7071, 0.5647], ["O", "1a", 0.1306, 0.0652, 0.2097], ["O", "1a", 0.1578, 0.371, 0.8945], ["O", "1a", 0.384, 0.7504, 0.9709], ["O", "1a", 0.3848, 0.4501, 0.2853], ["O", "1a", 0.4003, 0.1039, 0.6317], ["O", "1a", 0.6156, 0.2098, 0.0603], ["O", "1a", 0.6431, 0.8771, 0.3982], ["O", "1a", 0.8466, 0.9745, 0.7851], ["O", "1a", 0.8669, 0.2755, 0.4692], ["O", "1a", 0.9117, 0.5958, 0.1367]], "relaxed_in": "r²SCAN+U (U = 1.7 eV on Mn)", "starting_structure": "a calculated one from the Open Quantum Materials Database"}, "values": {"sites": {"Li1": {"Vzz_1e21_V_per_m2": -0.06, "asymmetry": 0.2, "isotope": "7Li", "quadrupole_coupling_size_MHz": 0.058, "highest_NQR_line_MHz": 0.029}, "Li2": {"Vzz_1e21_V_per_m2": 0.095, "asymmetry": 0.76, "isotope": "7Li", "quadrupole_coupling_size_MHz": 0.092, "highest_NQR_line_MHz": 0.05}, "Li3": {"Vzz_1e21_V_per_m2": -0.191, "asymmetry": 0.15, "isotope": "7Li", "quadrupole_coupling_size_MHz": 0.185, "highest_NQR_line_MHz": 0.093}, "Li4": {"Vzz_1e21_V_per_m2": -0.038, "asymmetry": 0.93, "isotope": "7Li", "quadrupole_coupling_size_MHz": 0.037, "highest_NQR_line_MHz": 0.021}, "Li5": {"Vzz_1e21_V_per_m2": 0.072, "asymmetry": 0.27, "isotope": "7Li", "quadrupole_coupling_size_MHz": 0.069, "highest_NQR_line_MHz": 0.035}, "Li6": {"Vzz_1e21_V_per_m2": -0.22, "asymmetry": 0.43, "isotope": "7Li", "quadrupole_coupling_size_MHz": 0.213, "highest_NQR_line_MHz": 0.11}, "Li7": {"Vzz_1e21_V_per_m2": -0.141, "asymmetry": 0.18, "isotope": "7Li", "quadrupole_coupling_size_MHz": 0.137, "highest_NQR_line_MHz": 0.069}, "Li8": {"Vzz_1e21_V_per_m2": 0.125, "asymmetry": 0.41, "isotope": "7Li", "quadrupole_coupling_size_MHz": 0.121, "highest_NQR_line_MHz": 0.062}, "Mn1": {"Vzz_1e21_V_per_m2": -1.18, "asymmetry": 0.47, "Vzz_axis": "towards a neighbouring O", "isotope": "55Mn", "quadrupole_coupling_size_MHz": 9.42, "highest_NQR_line_MHz": 2.72}, "Mn2": {"Vzz_1e21_V_per_m2": 6.46, "asymmetry": 0.03, "Vzz_axis": "towards a neighbouring O", "isotope": "55Mn", "quadrupole_coupling_size_MHz": 51.5, "highest_NQR_line_MHz": 15.5}, "Pd1": {"Vzz_1e21_V_per_m2": null}, "Pd2": {"Vzz_1e21_V_per_m2": null}, "O1": {"Vzz_1e21_V_per_m2": -7.33, "asymmetry": 0.99, "isotope": "17O", "quadrupole_coupling_size_MHz": 4.54, "highest_NQR_line_MHz": 1.2}, "O2": {"Vzz_1e21_V_per_m2": -10.3, "asymmetry": 0.91, "isotope": "17O", "quadrupole_coupling_size_MHz": 6.37, "highest_NQR_line_MHz": 1.71}, "O3": {"Vzz_1e21_V_per_m2": -8.29, "asymmetry": 0.52, "isotope": "17O", "quadrupole_coupling_size_MHz": 5.13, "highest_NQR_line_MHz": 1.47}, "O4": {"Vzz_1e21_V_per_m2": -8.72, "asymmetry": 0.69, "isotope": "17O", "quadrupole_coupling_size_MHz": 5.4, "highest_NQR_line_MHz": 1.5}, "O5": {"Vzz_1e21_V_per_m2": -9.95, "asymmetry": 0.84, "isotope": "17O", "quadrupole_coupling_size_MHz": 6.16, "highest_NQR_line_MHz": 1.67}, "O6": {"Vzz_1e21_V_per_m2": -10.3, "asymmetry": 0.63, "isotope": "17O", "quadrupole_coupling_size_MHz": 6.37, "highest_NQR_line_MHz": 1.79}, "O7": {"Vzz_1e21_V_per_m2": -9.96, "asymmetry": 0.91, "isotope": "17O", "quadrupole_coupling_size_MHz": 6.17, "highest_NQR_line_MHz": 1.65}, "O8": {"Vzz_1e21_V_per_m2": 10.6, "asymmetry": 0.95, "isotope": "17O", "quadrupole_coupling_size_MHz": 6.57, "highest_NQR_line_MHz": 1.75}, "O9": {"Vzz_1e21_V_per_m2": 5.77, "asymmetry": 0.34, "isotope": "17O", "quadrupole_coupling_size_MHz": 3.57, "highest_NQR_line_MHz": 1.05}, "O10": {"Vzz_1e21_V_per_m2": -10.9, "asymmetry": 0.48, "isotope": "17O", "quadrupole_coupling_size_MHz": 6.77, "highest_NQR_line_MHz": 1.95}, "O11": {"Vzz_1e21_V_per_m2": -10.4, "asymmetry": 0.83, "isotope": "17O", "quadrupole_coupling_size_MHz": 6.43, "highest_NQR_line_MHz": 1.75}}}, "ground_state": {"method": "r²SCAN+U", "program": "dft", "energy_above_hull_meV_per_atom": 64, "magnetic_order": "ferromagnetic", "kind_of_order_is_decided_in_this_method": false}, "notes_on_the_results": {"notes": ["In 10²¹ V/m², Vzz comes out as −9.02 (asymmetry 0.16) at Pd1 and −1.28 (asymmetry 0.22) at Pd2. That isn't given as a value, since it's what is left of large parts that cancel, on which our codes have disagreed.", "By Löwdin's projections, Mn1's d orbitals hold 4.99 electrons, and dxy + dx²−y² − (dxz + dyz)/2 − dz² is −0.01, with z along the axis of Vzz; Mn2's d orbitals hold 5.06 electrons, and dxy + dx²−y² − (dxz + dyz)/2 − dz² is −0.08, with z along the axis of Vzz. These counts move charge from anions to cations, so they compare only between sites with like neighbours, and to about 0.03 electron. A positive imbalance makes Vzz more positive, but uneven p orbitals, which aren't counted, often outweigh it.", "Where the asymmetry is near 1, Vzz's sign and axis say little.", "The remaining notes are on the crystal's structure and ground state.", "The magnetic order is undecided, since the lowest states are too close to rank with confidence.", "The gap depends on the order: in r²SCAN+U and on the same k-points, another state, with opposed spins and no net moment, has a gap that is 0.12 eV wider."]}, "run_times": {"this_property": ["r²SCAN+U single point with electric field gradients (23 atoms, 256 k-points, spin-polarised): 91 s on 16 vCPUs (Intel Xeon).", "r²SCAN+U single point (23 atoms, 256 k-points, spin-polarised): 3.5 min on 16 vCPUs (Intel Xeon).", "Together these used 81 vCPU-minutes."]}}